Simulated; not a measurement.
{"formula": "YPdAu", "space_group": "I4mm", "property": "Mössbauer parameters", "of": {"nucleus": "197Au"}, "method": {"name": "r²SCAN", "program": "dft", "known_error": "Those of linear gold(I) were 11 to 38% too small, and those of square-planar gold(III) up to 1.9 mm/s off, most of all where the measured one is near zero."}, "notes": ["Spin–orbit coupling is left out, which can move the gradients at and beside Au. In our tests it moved some heavy elements' by next to nothing, and Bi's in Bi₂Se₃ by over half.", "The line was fitted to shifts from −1.47 to +2.45 mm/s, so one outside that range may be further off."], "values": {"sites": {"Au": {"isomer_shift_mm_per_s": null, "quadrupole_splitting_mm_per_s": -1.58, "Vzz_1e21_V_per_m2": -14.9, "asymmetry": 0, "Vzz_axis": "along c (along its bonds to Pd and Y)"}}}, "structure": {"cell": {"a": 3.66, "c": 8.965}, "sites": [["Y", "2a", 0, 0, 0], ["Pd", "2a", 0, 0, 0.3373], ["Au", "2a", 0, 0, 0.6686]], "relaxed_in": "r²SCAN", "starting_structure": "a calculated one from the Alexandria database"}, "ground_state": {"method": "r²SCAN", "program": "dft", "energy_above_hull_meV_per_atom": 39, "magnetic_order": "none"}, "notes_on_the_results": {"notes": ["The parameters are for atoms at rest. Velocities are for the γ ray of 77.3 keV. The splitting has the sign of eQVzz, for the ground level's tabulated quadrupole moment Q of +547 mb (Stone, IAEA, INDC(NDS)-0833, 2021).", "At Au the isomer shift comes out as +5.47 mm/s.", "By Löwdin's projections in the DFT code, Au's d orbitals hold 9.64 electrons, and dxy + dx²−y² − (dxz + dyz)/2 − dz² is +0.02, with z along the axis of Vzz. These counts move charge from anions to cations, so they compare only between sites with like neighbours, and to about 0.03 electron. A positive imbalance makes Vzz more positive, but uneven p orbitals, which aren't counted, often outweigh it.", "The isomer shift is against a source in Pt, from the density at the nucleus by a straight line that is fitted to the measured shifts of 12 sites. It misses those by nearly a fifth of their range, so the shift isn't given as a value."]}, "run_times": {"this_property": ["r²SCAN single point with electric field gradients (3 atoms, 18,432 k-points): 79 s on 4 vCPUs (Intel Xeon).", "r²SCAN single point with electric field gradients on a coarser k-mesh as a check (3 atoms, 6,561 k-points): 2.0 min on 4 vCPUs (Intel Xeon).", "r²SCAN single point (3 atoms, 3,888 k-points): 16 s on 4 vCPUs (AMD EPYC).", "Together these used 14 vCPU-minutes."]}}